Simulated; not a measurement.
{"formula": "Al2MoO6", "space_group": "P4_2/mnm", "property": "point defect", "of": {"defect": "Al on Mo's site"}, "method": {"name": "r²SCAN supercell at one k-point, searched from several starting structures in PBEsol, corrected for its size, and set against HSE06's band edges", "program": "VASP 6.6.1, with our DFT code for the band edges and the permittivity, and pydefect 0.10.1 for the correction"}, "notes": ["Charges from −1 to −3 were calculated, in a supercell of 90 atoms whose images lie 9.7 Å apart. There, at one mean-value k-point, away from Γ, VASP relaxed nine defect structures with PBEsol, and then, with r²SCAN, the best at each charge that the defect held. A relaxation stops, often at its first step in the second functional, once it is predicted to gain under 4 meV more in the first or 8 meV in the second, and that gain is counted. One that runs out of steps may have up to 50 meV left. The size correction (after Kumagai and Oba) uses a static permittivity of 25.", "This Al has no valence electron left to give once the defect's charge is −3, so at −1 the further holes are on the host's atoms. Only the nearest neighbours are listed, so longer bonds may be left out.", "The remaining notes are on the crystal's structure and ground state.", "The gap in r²SCAN is typically 20 to 30% too narrow, by our tests."], "caution": "Some of these results are doubtful; see the notes after them.", "values": {"host_band_gap_eV": 2.21, "stable_charges": [0, -1, -2, -3], "further_charges_may_be_stable": true, "transition_levels": [{"charges": "0/-1", "above_valence_band_eV": null, "below_conduction_band_eV": null}, {"charges": "-1/-2", "above_valence_band_eV": null, "below_conduction_band_eV": null}, {"charges": "-2/-3", "above_valence_band_eV": 1.56, "below_conduction_band_eV": 0.65}], "formation_energy_with_fermi_level_at_valence_band_top_eV": {"0": null, "-1": null, "-2": 6.04, "-3": 7.6}, "formation_energy_with_fermi_level_in_mid_gap_eV": 3.84, "growth_for_these_energies": {"favours_the_defect": "most", "chemical_potentials_from_elements_at_0_K_eV": {"Al": -6.62, "Mo": -5.14}, "in_equilibrium_with": ["the phases into which the crystal would decompose, in its place", "O₂ gas at 1000 K and 1 bar", "solid Al₂O₃ from the Materials Project", "solid Al₂Mo₃O₁₂ from the Materials Project"]}, "opposite_growth": {"chemical_potentials_from_elements_at_0_K_eV": {"Al": -5.18, "Mo": -2.27}, "in_equilibrium_with": ["the phases into which the crystal would decompose, in its place", "solid Al₂O₃ from the Materials Project", "solid Al₂Mo₃O₁₂ from the Materials Project", "solid Mo₄O₁₁ from OQMD"], "adds_to_formation_energy_eV": 1.44}, "unpaired_electrons": {"-1": 0, "-2": 1, "-3": 0}}, "structure": {"cell": {"a": 4.487, "c": 8.572}, "sites": [["Al", "4e", 0, 0, 0.336], ["Mo", "2a", 0, 0, 0], ["O", "4f", 0.305, 0.305, 0], ["O", "8j", 0.3019, 0.3019, 0.3338]], "relaxed_in": "r²SCAN", "starting_structure": "a calculated one from the Alexandria database"}, "ground_state": {"method": "r²SCAN", "program": "our DFT code", "energy_above_hull_meV_per_atom": 60, "magnetic_order": "none"}, "notes_on_the_results": {"notes": ["Aligned by the mean electrostatic potential, HSE06's valence-band top lies 0.77 eV below r²SCAN's, and its conduction-band bottom 0.22 eV above r²SCAN's, whose gap is 1.22 eV with the supercell's settings. Unless it is said below, a deep level stays put while those edges move, so its depth changes by that edge's shift.", "The level (0/−1) isn't settled: at a charge of 0, its hole might trap itself in so polar a crystal, and no distortion that would trap it was calculated. It isn't known whether the defect can turn positive. It isn't clear whether one of its orbitals shifts with a band edge from r²SCAN to HSE06, which leaves its level (−1/−2) unsettled.", "At a charge of −3, it has 6 O at 1.92 Å, where Mo had 6 O at 1.90 to 1.94 Å. At a charge of −2, with one unpaired electron and 74% of the atoms' spin on six O, it has 6 O at 1.90 Å, where Mo had 6 O at 1.90 to 1.94 Å. At a charge of −1, it has 6 O at 1.90 Å, where Mo had 6 O at 1.90 to 1.94 Å.", "These energies put the crystal 60 meV per atom above its competing phases of other formulas, so it is taken as level with them, which narrows the chemical potentials' range or fixes them.", "At a charge of −1 the defect can capture an electron from the conduction-band bottom, which frees 1.23 eV. Its luminescence isn't settled, since its level (−1/−2) turns on whether one of its orbitals moves with a band edge, which is in doubt, so these numbers are only for information. The atoms then move, by 0.4 amu^½ Å in mass-weighted distance, and give 0.30 eV to phonons, so the emission peaks at 0.92 eV. Of that relaxation, 0.26 eV is the correction for the cell's size, mostly for the ions' polarisation beyond it. The motion and its forces are only those within the cell. They relax too little within the cell for the phonons' energy to be told from noise, but by a classical estimate the band is 0.29 eV wide at half its height at 300 K. As it came, that energy is 74 meV, for a Huang–Rhys factor of 4.1, which is only for information. The two states' parabolas cross 0.71 eV up, which is the classical barrier to capture without light. Any error in HSE06's gap passes into these energies.", "These further numbers aren't settled. With a calculated band mass of 1.8 free-electron masses, a hydrogen-like model would bind the hole at a charge of 0 by roughly 0.038 eV.", "These numbers aren't settled, and are only for information. With the Fermi level at the valence-band top, the formation energy came out at 5.02 eV or less at a charge of 0 and 5.06 eV at −1. A bound isn't a run's energy, but that of the next charge with a weakly bound carrier added. Counted from the valence-band top, the runs put the level (−1/−2) at 0.98 eV.", "O₂ is taken as no richer than at 1000 K and 1 bar, and all else is at 0 K. No growth is in equilibrium with so unstable a crystal. Its own atoms' chemical potentials are on average 0.06 eV higher than those that are used, and one element's may be many times that, which would shift the formation energies, but not the levels."], "on_the_method": {"known_error": "This sort of defect wasn't checked systematically, but donors' levels deeper than 0.1 eV were 0.4 eV from measured ones on average, and anion vacancies' 0.6 eV; formation energies were 0.5 eV off for Schottky and Frenkel pairs, nearly all in halides, and a like calculation of neutral oxygen vacancies was 0.8 eV off."}}, "run_times": {"this_property": ["Our DFT code, r²SCAN single point (18 atoms, 75 k-points): 9 s on 4 vCPUs (AMD EPYC).", "Our DFT code, HSE06 single point (18 atoms, 108 k-points): 31 s on 16 vCPUs (AMD EPYC).", "Our DFT code, r²SCAN single point with band energies (18 atoms, 128 k-points, bands at 4 k-points): 13 s on 4 vCPUs (Intel Xeon Platinum 8375C).", "Our DFT code, r²SCAN DFPT Γ-point phonons, permittivity and Born charges with their ground state (18 atoms, 128 k-points, further k-points of its own for the field's response): 5 s on one H100 GPU.", "pydefect, finite-size charge corrections, 23 runs: 2 to 4 s each on 4 vCPUs, summing to 60 s.", "Its runs, timed or not, include those on the perfect crystal, and any on an element, but not those behind its hull of competing phases."]}}